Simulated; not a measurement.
{"formula": "LiMnVF6", "space_group": "P4_2nm", "property": "dielectric response", "method": {"name": "PBEsol+U (U = 3.9 eV on Mn and 2.4 eV on V) perturbation theory, at 0 K, in its magnetic order", "program": "dft", "known_error": "In our tests of PBEsol on magnetic insulators, nearly all with a U, the electronic permittivity was typically 17% above the measured one (17 crystals, whose mean errors ran from 5 to 40%), and the static one typically 15% off, mostly too high, and at worst by about 43% (19, many measured at room temperature)."}, "notes": ["The indices and the reflectance, at normal incidence, hold well below the gap and above the vibrations, and the polarisability is by Clausius and Mossotti's relation. A single permittivity is a mean over directions, and the single index and the reflectance follow from the mean electronic permittivity. The principal indices are listed lowest first, and the birefringence is their spread.", "Tensors have x along a and y in the plane of a and b, and a Born tensor is that of the atom at its site's listed position, with a row for each direction of the field. An element's sites are numbered in the structure's order.", "The listed frequencies are harmonic, at Γ and transverse, with each degenerate set given once. Stability away from Γ wasn't calculated.", "The static permittivity is for a cell that keeps its shape, so it leaves out any part from a piezoelectric strain.", "The remaining notes are on the crystal's structure and ground state.", "A real form can lie above another if it is made at high pressure or temperature. DFT can also misrank two forms, as r²SCAN puts rutile above anatase, and hcp Co above bcc.", "In our tests on five chlorides and bromides, the gap in r²SCAN with a U was up to 1.5 eV too narrow. We have tested no fluoride, whose gap may be several eV too narrow.", "r²SCAN+U can choose the wrong magnetic order, or give one to a crystal that really has none."], "structure": {"cell": {"a": 4.722, "c": 9.403}, "sites": [["Li", "2a", 0, 0, 0], ["Mn", "2a", 0, 0, 0.334], ["V", "2a", 0, 0, 0.6678], ["F", "4c", 0.1885, 0.1885, 0.8274], ["F", "4c", 0.1965, 0.1965, 0.5129], ["F", "4c", 0.2108, 0.2108, 0.165]], "relaxed_in": "r²SCAN+U (U = 1.7 eV on Mn and 1 eV on V)", "starting_structure": "a measured one from the Crystallography Open Database"}, "values": {"static_permittivity": 7.99, "electronic_permittivity": 2.51, "ionic_permittivity": 5.48, "refractive_index": 1.58, "principal_refractive_indices": [1.576, 1.576, 1.602], "birefringence": 0.026, "reflectance_below_the_gap": 0.051, "electronic_polarisability_Å3_per_formula_unit": 8.43, "static_permittivity_tensor": [[8.47, 0, 0], [0, 8.47, 0], [0, 0, 7.05]], "electronic_permittivity_tensor": [[2.48, 0, 0], [0, 2.48, 0], [0, 0, 2.57]], "born_charges_e": [{"site": "Li", "mean": 1.17, "tensor": [[1.14, -0.06, 0], [-0.06, 1.14, 0], [0, 0, 1.22]]}, {"site": "Mn", "mean": 2.42, "tensor": [[2.35, -0.15, 0], [-0.15, 2.35, 0], [0, 0, 2.55]]}, {"site": "V", "mean": 3.24, "tensor": [[3.21, -0.34, 0], [-0.34, 3.21, 0], [0, 0, 3.32]]}, {"site": "F1", "mean": -1.15, "tensor": [[-1.13, -0.47, -0.37], [-0.47, -1.13, -0.37], [-0.32, -0.32, -1.2]]}, {"site": "F2", "mean": -1.1, "tensor": [[-0.9, -0.26, 0.14], [-0.26, -0.9, 0.14], [0.18, 0.18, -1.51]]}, {"site": "F3", "mean": -1.16, "tensor": [[-1.33, -0.66, 0.15], [-0.66, -1.33, 0.15], [0.14, 0.14, -0.83]]}], "infrared_active_frequencies_cm-1": [79, 113, 142, 167, 185, 200, 225, 230, 248, 271, 290, 292, 314, 317, 340, 342, 376, 424, 458, 478, 483, 535], "permittivity_that_each_adds": [0.03, 0.51, 0.25, 0.0, 1.02, 0.65, 0.0, 0.5, 0.0, 0.34, 0.37, 0.04, 0.09, 0.0, 0.22, 0.29, 0.03, 0.1, 0.73, 0.09, 0.19, 0.02], "other_optical_frequencies_cm-1": [64, 107, 156, 162, 174, 203, 236, 252, 293, 310, 340, 410, 461, 541, 592], "highest_polar_longitudinal_frequency_cm-1": 604}, "ground_state": {"method": "r²SCAN+U", "program": "dft", "energy_above_hull_meV_per_atom": 8, "magnetic_order": "antiferromagnetic"}, "notes_on_the_results": {"notes": ["Perturbation theory here doesn't take r²SCAN+U with spin, so the crystal was relaxed again in PBEsol+U, with a U of 3.9 eV on Mn and 2.4 eV on V. These results are for that crystal, and the structure that is given is the one from which it began. The new cell is 0.6% larger, and its gap on the k-mesh is 1.85 eV.", "Of the 5.48 that the ions add to the mean permittivity, 1.02 comes from the vibration at 185 cm⁻¹ (kinetic energy 80% F), 0.73 from that at 458 cm⁻¹ (57% F and 42% V) and 0.65 from that at 200 cm⁻¹ (50% F, 31% Li and 15% V). The lowest vibration that adds 0.1 or more is at 113 cm⁻¹ (53% F and 41% Mn), and adds 0.51. The polar vibrations' mean frequency, weighted by what each adds and taken over inverse squares, is 205 cm⁻¹.", "The lowest optical vibration's kinetic energy is 100% F, and the highest one's 55% F and 41% V.", "The remaining notes are on the crystal's structure and ground state.", "The crystal lies 8 meV per atom above another structure of this formula, a measured one (COD 4030184) in space group P321."]}, "run_times": {"this_property": ["PBEsol+U single point, 5 runs (18 atoms, spin-polarised): from 17 s (32 k-points, light settings) to 95 s (192 k-points) on 4 vCPUs (Intel Xeon), summing to 3.5 min.", "PBEsol+U search for the lowest filling of the orbitals, 2 runs (18 atoms, 18 k-points, spin-polarised, light settings): 10 to 50 s each on 4 vCPUs.", "PBEsol+U relaxation (18 atoms, 75 k-points, spin-polarised, 4 steps): 38 s on 16 vCPUs (Intel Xeon).", "PBEsol+U single point with band energies, 2 runs (18 atoms, 192 k-points, spin-polarised): 41 s (bands at 32 k-points) and 52 s (bands at 68 k-points) on 16 vCPUs.", "PBEsol+U DFPT Γ-point phonons, permittivity and Born charges with their ground state (18 atoms, 64 k-points, 64-point k-mesh for the field's response in a reduced basis, spin-polarised): 29 min on 16 vCPUs (Intel Xeon).", "Together these used 8.7 vCPU-hours."]}}